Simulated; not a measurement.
{"formula": "EuZn2As2", "space_group": "P-3m1", "property": "magnetic ordering temperature, exchange couplings and magnons", "method": {"name": "r²SCAN+U (U = 5.4 eV on Eu) linear response, with a classical Monte Carlo", "program": "The DFT code and UppASD 6.0.2"}, "notes": ["These values belong to the calculated collinear order, which may well not be the real one, and another order would have others.", "The spins are turned slightly, with all the electrons free to relax, and the energy is mapped on E = −Σ J e·e over pairs of unit vectors, so a positive J favours parallel spins.", "The model leaves out anisotropy, which can hold a collinear order against a small gain.", "The Curie–Weiss temperature is much rougher than an ordering temperature, and can have the wrong sign where couplings compete.", "A coupling's neighbours are the number of such pairs that an atom of its first site has, on average.", "The remaining notes are on the crystal's structure and ground state.", "r²SCAN can make the volume of a compound of divalent Eu 5% too small.", "r²SCAN can choose the wrong magnetic order in a metal."], "caution": "Some of these results are doubtful; see the notes after them.", "structure": {"cell": {"a": 4.205, "c": 7.07}, "sites": [["Eu", "1a", 0, 0, 0], ["Zn", "2d", "1/3", "2/3", 0.3673], ["As", "2d", "1/3", "2/3", 0.7334]], "relaxed_in": "r²SCAN", "starting_structure": "a calculated one from the Materials Project"}, "values": {"curie_temperature_K": null, "mean_field_temperature_K": null, "curie_weiss_temperature_K": 17, "model_keeps_the_order": false, "magnon_bandwidth_meV": null, "mean_spins_with_what_they_induce_μB": {"Eu": 7.0}, "chief_couplings": [{"pair": "Eu–Eu", "distance_Å": 4.2, "neighbours": 6, "J_meV": 0.89}, {"pair": "Eu–Eu", "distance_Å": 7.07, "neighbours": 2, "J_meV": 0.08}, {"pair": "Eu–Eu", "distance_Å": 8.23, "neighbours": 12, "J_meV": -0.02}, {"pair": "Eu–Eu", "distance_Å": 8.41, "neighbours": 6, "J_meV": 0.05}, {"pair": "Eu–Eu", "distance_Å": 10.15, "neighbours": 6, "J_meV": -0.27}, {"pair": "Eu–Eu", "distance_Å": 10.15, "neighbours": 6, "J_meV": 0.01}]}, "measured": ["The measured magnetic order is antiferromagnetic, in an A-type pattern, at 4 K, by neutron diffraction, on a single crystal (Blawat et al., arXiv:2202.05884, 2022).", "The measured Néel temperature is 19.2 K, by magnetic susceptibility and heat capacity, on a single crystal (Bukowski et al., Scientific Reports, 2022).", "The measured Weiss temperature is 25.1 K, along c, from the magnetic susceptibility, on a single crystal (Blawat et al., arXiv:2202.05884, 2022).", "The measured Weiss temperature is 23.8 K, in the basal plane, from the magnetic susceptibility, on a single crystal (Bukowski et al., Scientific Reports, 2022).", "A real order can be non-collinear, or repeat over a longer distance than any of the few arrangements that are calculated.", "A measured Weiss temperature is the intercept of a fit, and depends on the range that is fitted and on the crystal field as well as on the exchange.", "Measured: Curie-Weiss temperature 20.4 K (powder, ESR intensity).", "Measured: Curie-Weiss temperature 21.2 K (polycrystal, dc susceptibility)."], "ground_state": {"method": "r²SCAN", "program": "dft", "energy_above_hull_meV_per_atom": 0, "magnetic_order": "ferromagnetic", "kind_of_order_is_decided_in_this_method": false}, "notes_on_the_results": {"notes": ["Europium's couplings are weak, so they can be sensitive to the PAW data, to the U, and to the orbitals on which that acts, which here are orthogonalised pseudo-atomic ones.", "In this calculation it is an insulator, with a gap of 0.38 eV. That is judged on a k-mesh, between whose points so narrow a gap may close.", "All of one atom's couplings add up to: Eu +4.50 meV. The model fades them out between 7 and 14 Å, and each sum is of the faded ones, though the chief couplings are given whole.", "Cooled in UppASD, the model ends in another collinear order, 1.00 meV per spin below this order. That gain is 30.8% of the cooled state's energy. In that state the Eu–Eu pairs at 8.23 Å that are parallel in this order have a mean cosine of −1.00, and the Eu–Eu pairs at 10.15 Å that are parallel in this order have a mean cosine of −1.00.", "In a classical Monte Carlo (UppASD) the cooled state orders at 19 K, against 25 K in mean field. Since that state isn't the collinear order that was calculated, neither of its temperatures is given as a value. Couplings from small turns may not hold so far from the calculated order, so they suggest only that turning some spins would lower it. The order's stiffness depends on distant couplings, which fade out of the model between 7 and 14 Å, so the Monte Carlo's figure is rough.", "The response is on a k-mesh of 288 points, with a smearing of 0.05 eV.", "The remaining notes are on the crystal's structure and ground state.", "Learned potentials relaxed some other structures of this formula and put them higher, and DFT didn't calculate them, so one may still be lower.", "The magnetic order is undecided, since the lowest states are too close to rank with confidence.", "r²SCAN puts europium's filled 4f states too high, which often closes a gap, and then makes its magnetic order unreliable. In that functional the crystal's electrons nearly fill whole bands, so the real one may well be a semiconductor."]}, "run_times": {"this_property": ["r²SCAN+U single point (5 atoms, 196 k-points, spin-polarised, light settings): 10 s on 4 vCPUs (AMD EPYC).", "r²SCAN+U single point with exchange couplings (5 atoms, 288 k-points, spin-polarised): 4.5 min on 4 vCPUs (Intel Xeon).", "UppASD, classical Heisenberg Monte Carlo temperature scan with the model's ground state (1 spin and 49 couplings per cell, supercells of some thousands of spins): 2.3 min on 2 vCPUs (Intel Xeon).", "Together these used 23 vCPU-minutes."]}}